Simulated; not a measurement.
{"step": "CHNH2* → NH2* + CH*", "face": "IrSi(011)", "about": "Part of a network of reactions for the thermal atomic layer deposition of IrSi on itself. The slab was cut from the crystal at rev-vdW-DF2's lattice (a = 5.556, b = 3.295, c = 6.265 Å), and is 7.4 Å thick, with its lowest 50% of atoms held and Si outermost. In rev-vdW-DF2 it had the lowest surface energy, by only 1 to 3%, of 38 endings of 9 low-index faces that aren't polar, each in its smallest cell, at chemical potentials midway between those of the film's equilibria with its two neighbouring solids. In rev-vdW-DF2's tests of this slab with Cl, CO and an adatom, a finer k-mesh than the energies' moved an energy of adsorption by up to 0.03 eV (1.6%), and more held layers by 0.07 eV (4.1%), where the percentages are of those energies' mean size.", "method": "Plane-wave PAW DFT in our DFT code. rev-vdW-DF2 made the structures and vibrations, from starts that learned potentials proposed, and r²SCAN+rVV10, optB88-vdW and RPBE are single points on those structures. optB88-vdW is close kin to rev-vdW-DF2, so their agreement shows little, and RPBE has no dispersion, so it binds large fragments too weakly. A star marks what is adsorbed. Each fragment is alone in its cell on a clean face, where a film that grows is crowded and rough. Energies are electronic, with no zero-point energy unless they say so. The slab is Ir48Si48, with its lowest 48 atoms held, in a cell of 1.57 nm² by 22.5 Å, with a dipole correction. Its k-mesh is 2×2 shifted for structures and 2×2 shifted for energies, which are extrapolated from a Gaussian smearing of 0.2 eV. Each energy had a search for lower electronic states. rev-vdW-DF2's also tested for a magnet, and the other methods have spin only where it found one. Wavenumbers are with the slab held still, so by the reduced mass the stretch of a bond to one of its atoms is too low, by up to about half where that atom is much the lighter. Reactants and products are each at their lowest found, and apart, from runs that aren't among those timed here. Atoms count as bonded within 1.22 times the sum of their covalent radii plus 0.1 Å, and hollows of different stacking aren't told apart.", "search": "The learned potential PET-MAD began 18 scans and 40 guesses with the bonds half made, and refined the lowest, which it also tried at 24 other places. Another learned potential climbed from 32 copies of the lowest tops. DFT tried 3 of the lowest paths, and a lower one may exist. Moves between sites and conformers are taken to be faster than the step. One calculator jumped between all these structures, which is the likely cause of any warning on its trajectory's energy.", "known_errors": ["Against 15 barriers of small molecules on Ru, Rh, Ir and NiAl, derived from measurements (three are those of functionals that match molecular beams, one of them RPBE), the mean absolute error was 0.41 eV (46% of the mean size) in rev-vdW-DF2, 0.50 (55%) in r²SCAN+rVV10, 0.35 (39%) in optB88-vdW and 0.16 (18%) in RPBE. On average rev-vdW-DF2 put the 7 from the gas 0.56 eV (77%) too low, the 5 splittings on the surface 0.29 eV (31%) too low and the 3 recombinations 0.28 eV (22%) too high. In rev-vdW-DF2, 29 differences between them of over 0.2 eV (0.87 on average) were 58% off, and 86% had the right sign. So rev-vdW-DF2 missed our pass mark (0.2 eV and 25%, with differences under 50% off and 85% right in sign). RPBE met it. Trends between faces are barely tested. No measured case had a halogen, a precursor or a large ligand, or was on Mo or a silicide.", "A random 162 steps were searched again on PET-MAD alone, about three times as hard and from another seed. In rev-vdW-DF2 its top was over 0.1 eV lower (about 14% of a typical barrier) in 24, and that much higher in 11. Only 10 of the lower ones were converged saddles that lead to the products, and those were at most 0.5 eV lower.", "As a test of the program alone, VASP made r²SCAN+rVV10 single points on the same structures for 1099 steps of smaller fragments without spin. Its barriers differed from our DFT code's by a mean 0.004 eV (0.6% of their mean size), and by at most 0.03."], "outcome": "The top is a saddle that was converged on DFT's forces, with a negative curvature along its mode. DFT relaxations from its two sides gave the structures before and after it. Those could stop at 0.05 eV/Å, so either may be a shelf and no true minimum.", "top_above_the_reactants_eV": {"rev-vdW-DF2": 0.52, "r²SCAN+rVV10": 0.66, "optB88-vdW": 0.43, "RPBE": 0.46, "range": "0.23 eV, 44% of their mean size (0.23 eV without RPBE)"}, "reaction_energy_eV": {"rev-vdW-DF2": 0.06, "r²SCAN+rVV10": 0.05, "optB88-vdW": 0.0, "RPBE": 0.0, "range": "0.06 eV, of values near zero (0.06 eV without RPBE)", "signs": "too near zero to tell"}, "rates": {"about": "By transition-state theory, at kT/h over the highest in free energy of the top and the two sides, with no tunnelling, diffusion or count of equivalent paths. Where two fragments meet, a constant is per site, and is to be multiplied by both coverages. The adsorbate's atoms vibrate harmonically on a rigid slab, with imaginary modes and those under 50 cm⁻¹ raised to that, which understates the entropy of what is loosely bound.", "°C": [200, 300, 400], "forward": {"rev-vdW-DF2_zero_point_change_to_the_top_eV": -0.1, "rev-vdW-DF2_prefactor_over_the_top_at_300_°C_per_s": "1.1e+13", "log10_rate_constant_per_s": {"rev-vdW-DF2": [8.4, 9.3, 9.9], "r²SCAN+rVV10": [7.0, 8.1, 8.9], "optB88-vdW": [9.4, 10.1, 10.6], "RPBE": [9.1, 9.9, 10.4], "range": [2.4, 2.0, 1.7], "range_without_RPBE": [2.4, 2.0, 1.7]}}, "backward": {"rev-vdW-DF2_zero_point_change_to_the_top_eV": 0.03, "rev-vdW-DF2_prefactor_over_the_top_at_300_°C_per_s": "1.2e+12", "log10_rate_constant_per_s": {"rev-vdW-DF2": [6.8, 7.7, 8.3], "r²SCAN+rVV10": [5.3, 6.4, 7.2], "optB88-vdW": [7.2, 8.0, 8.6], "RPBE": [6.9, 7.8, 8.4], "range": [1.9, 1.6, 1.4], "range_without_RPBE": [1.9, 1.6, 1.4]}}}, "in_rev-vdW-DF2": {"apart": {"CHNH2*": "C to 1 Ir and 1 Si; N to 1 Si", "CH*": "C to 2 Ir and 1 Si", "NH2*": "N to 1 Si"}, "along_the_path": {"before": {"eV_against_the_top_on_the_structures_mesh": -0.52, "parting_C1–N3_Å": 1.53, "bonded": "C to 2 Ir; N to 1 Si"}, "top": {"eV_against_the_top_on_the_structures_mesh": 0.0, "parting_C1–N3_Å": 2.14, "bonded": "C to 2 Ir; N to 1 Si"}, "after": {"eV_against_the_top_on_the_structures_mesh": -0.38, "parting_C1–N3_Å": 3.09, "bonded": "C to 2 Ir; N to 1 Si"}}, "at_the_top": {"bonds_to_the_slab_Å": {"C1–Ir(s)": [1.98, 1.99], "N3–Si(s)": [1.8]}, "own_bonds_Å": {"C1–H2": 1.09, "N3–H4": 1.02, "N3–H5": 1.02}, "bader_charge_e": -0.71, "bader_charges_e": {"C1": -0.23, "H2": 0.07, "N3": -1.31, "H4": 0.37, "H5": 0.38}, "work_function_eV": {"clean": 4.95, "with_it": 4.46}, "d_band_centre_of_the_bonded_atoms_when_clean_eV": -2.11, "largest_move_of_a_slab_atom_Å": 0.38, "wavenumbers_cm-1": "281i 169 294 423 530 566 628 726 786 806 975 1496 3047 3362 3464", "structure_Å": "C1 0.00 0.00 0.92; H2 0.23 0.45 1.90; N3 -1.87 -0.60 1.76; H4 -1.98 0.14 2.46; H5 -1.95 -1.52 2.20; Ir(s) -0.68 0.86 -0.74; Ir(s) 1.25 -1.01 -0.23; Si(s) -2.66 -0.37 0.16"}}, "run_times": ["a search for a fragment's poses with the learned potential PET-MAD (101 atoms): 148 s on 16 vCPUs (AMD EPYC).", "a search for a step's saddles with the learned potential PET-MAD (101 atoms): 378 s on 16 vCPUs (AMD EPYC).", "rev-vdW-DF2 search for a saddle and its ends in our DFT code, with the learned potential PET-MAD choosing the steps (101 atoms): 621 s on 16 vCPUs (AMD EPYC).", "rev-vdW-DF2 relaxation of a slab in our DFT code (96 atoms): 55 s on 16 vCPUs (AMD EPYC).", "rev-vdW-DF2 single point on a slab in our DFT code, with a search for lower electronic states, 3 runs (96 to 101 atoms): 24 to 397 s each on 16 vCPUs (AMD EPYC, Intel Xeon).", "r²SCAN+rVV10 single point on a slab in our DFT code, with a search for lower electronic states, 2 runs (96 to 101 atoms): 126 to 161 s each on 16 vCPUs (AMD EPYC).", "optB88-vdW single point on a slab in our DFT code, with a search for lower electronic states, 2 runs (96 to 101 atoms): 24 to 75 s each on 16 vCPUs (AMD EPYC, Intel Xeon).", "RPBE single point on a slab in our DFT code, with a search for lower electronic states, 2 runs (96 to 101 atoms): 22 to 26 s each on 16 vCPUs (AMD EPYC).", "searches for saddles and their ends with a learned potential, and not DFT (101 atoms): 20 s on one shared H100.", "rev-vdW-DF2 force constants of an adsorbate by finite differences in our DFT code (101 atoms): 834 s on 16 vCPUs (Intel Xeon)."]}